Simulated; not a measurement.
{"formula": "Cs2MnSnTe4", "space_group": "Fddd", "property": "surface energy and band edges", "of": {"face": "(0 1 0)", "termination": "2 Te, with Cs2MnSn at 1.49 Å beneath it as cut"}, "method": {"name": "r²SCAN+rVV10 on a slab, with HSE06 for the band edges that are marked so", "program": "dft", "known_error": "Magnets with a gap are untested, and on ten faces of other crystals ionisation energies were on average 0.8 eV too low in r²SCAN and 0.4 eV off in HSE06, and up to 1.7 and 1.1 too low."}, "notes": ["The slab was started in the crystal's magnetic order, and no other was tried at the face.", "The band edges are the crystal's own, and leave out the face's states in the gap.", "The moments are sizes, for each element's outermost atoms, however deep those lie. Each is within a sphere whose radius is about 0.4 of its atom's shortest bond, so a change in that bond at the face changes the value by that alone.", "The cut breaks 13.7 Cs–Te (3.98 to 4.07 Å) bonds per nm², for the two new faces together.", "The slab's atoms weren't shaken in DFT, so any distortion that orders the orbitals at the face may have been missed. In our tests with a U on six faces whose ions have a choice of orbitals, shaking lowered two surface energies, by 12 and 23%.", "The slab is bare and stoichiometric. A learned potential (PET-OMat) chose its cut and starting positions, from which r²SCAN+rVV10 relaxed it, with its middle held. A reconstruction may have been missed.", "The values leave out spin–orbit coupling.", "The remaining notes are on the crystal's structure and ground state.", "Without a U, the gap in r²SCAN+rVV10 of a compound with moments on an open d shell can be several times too narrow.", "r²SCAN+rVV10 can choose the wrong magnetic order, or give one to a crystal that really has none."], "values": {"surface_energy_J_per_m2": 0.27, "ionisation_energy_eV": 5.08, "electron_affinity_eV": 3.92, "ionisation_energy_hse06_eV": 5.43, "electron_affinity_hse06_eV": 3.76, "gap_at_face_eV": 0.82, "filled_surface_states_above_valence_top_eV": 0.34, "tensile_surface_stress_averaged_over_directions_N_per_m": -0.2, "outer_atoms_move_out_from_slab_middle_A": {"Te": -0.1}, "moment_within_spheres_of_topmost_atoms_μB": {"Mn": 4.36}, "their_moment_within_spheres_in_the_crystal_μB": {"Mn": 4.37}}, "structure": {"origin_choice": 2, "cell": {"a": 6.768, "b": 14.936, "c": 25.973}, "sites": [["Cs", "16g", 0.125, 0.125, 0.4403], ["Mn", "8a", 0.125, 0.125, 0.125], ["Sn", "8b", 0.125, 0.125, 0.625], ["Te", "32h", 0.1241, 0.2751, 0.9363]], "relaxed_in": "r²SCAN+rVV10", "starting_structure": "a measured one from the Crystallography Open Database", "slab": {"atoms": 96, "thickness_A": 22.4, "surface_cell": {"a": 13.42, "b": 13.54, "gamma": 104.6}}}, "ground_state": {"method": "r²SCAN+rVV10", "program": "dft", "energy_above_hull_meV_per_atom": 4, "magnetic_order": "antiferromagnetic"}, "notes_on_the_results": {"notes": ["Another cut of this face gives 0.27 J/m²."]}, "run_times": {"this_property": ["The learned potential PET-OMat, first guess at the structure, which DFT may not use (32 atoms): 7 s on 4 vCPUs (Intel Xeon).", "The learned potential PET-OMat, screening and relaxations of candidate slabs, 4 runs: from 44 s (at most 96 atoms, 1 face) to 5.9 min (at most 96 atoms, 11 faces) on 16 vCPUs, summing to 12 min.", "r²SCAN+rVV10 relaxation in a fixed cell, 8 runs (4 k-points, spin-polarised, cell with vacuum): from 35 s (32 atoms, 5 steps) to 6.7 min (96 atoms, 5 steps) on 16 vCPUs, summing to 26 min.", "r²SCAN+rVV10 single point, 16 runs (spin-polarised): from 15 s (32 atoms, 2 k-points, cell with vacuum) to 5.2 min (96 atoms, 9 k-points, cell with vacuum) on 16 vCPUs, summing to 26 min.", "r²SCAN+rVV10 single point with band energies, 5 runs (spin-polarised): from 13 s (32 atoms, 6 k-points, bands at 1 k-point) to 11 min (96 atoms, 4 k-points, bands at 14 k-points, cell with vacuum) on 16 vCPUs (AMD EPYC), summing to 33 min.", "HSE06 single point with band energies (32 atoms, 4 k-points, bands at 2 k-points, spin-polarised): 70 s on 32 vCPUs (Intel Xeon).", "HSE06 single point, 3 runs (spin-polarised, cell with vacuum): from 1.7 min (32 atoms, 2 k-points) to 23 min (64 atoms, 4 k-points) on 16 vCPUs (AMD EPYC), summing to 29 min.", "HSE06 single point (64 atoms, 4 k-points, spin-polarised, cell with vacuum): 16 min on 32 vCPUs (Intel Xeon).", "Together these used 43 vCPU-hours.", "These runs were for 4 cuts of its faces together."]}}